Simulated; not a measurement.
{"formula": "YAuOS", "space_group": "P222_1", "property": "electric field gradients and quadrupole couplings", "method": {"name": "r²SCAN", "program": "dft", "known_error": "These runs use's own PAW data, which differ from the ground state's."}, "notes": ["The gradients are for atoms at rest. Vzz is the tensor's principal value of largest size. A coupling is the size of eQVzz/h, for the isotope's tabulated quadrupole moment Q (Stone, IAEA, INDC(NDS)-0833, 2021). A site's number counts its element's sites in the structure's order.", "Spin–orbit coupling is left out, which can move the gradients at and beside Au. In our tests it moved some heavy elements' by next to nothing, and Bi's in Bi₂Se₃ by over half.", "The remaining notes are on the crystal's structure and ground state.", "In our tests on compounds of Rh, Ir, Pd, Pt or Au with oxygen or a halogen, the gap in r²SCAN was typically 30 to 50% narrower than HSE06's, which may itself be too wide."], "structure": {"cell": {"a": 5.63, "b": 10.704, "c": 5.626}, "sites": [["Y", "2c", 0, 0.401, 0.25], ["Y", "2d", 0.5, 0.599, 0.25], ["Au", "2a", 0.6845, 0, 0], ["Au", "2c", 0, 0.7796, 0.25], ["O", "2b", 0.2518, 0.5, 0], ["O", "2b", 0.7519, 0.5, 0], ["S", "4e", 0.2941, 0.2134, 0.4627]], "relaxed_in": "r²SCAN", "starting_structure": "a calculated one from the Open Quantum Materials Database"}, "values": {"sites": {"Y1": {"Vzz_1e21_V_per_m2": -7.02, "asymmetry": 0.26}, "Y2": {"Vzz_1e21_V_per_m2": -6.65, "asymmetry": 0.15}, "Au1": {"Vzz_1e21_V_per_m2": -48.5, "asymmetry": 0.02, "Vzz_axis": "towards a neighbouring S", "isotope": "197Au", "quadrupole_coupling_size_MHz": 641, "highest_NQR_line_MHz": 321}, "Au2": {"Vzz_1e21_V_per_m2": -58.0, "asymmetry": 0.05, "Vzz_axis": "towards a neighbouring S", "isotope": "197Au", "quadrupole_coupling_size_MHz": 767, "highest_NQR_line_MHz": 384}, "O1": {"Vzz_1e21_V_per_m2": 1.36, "asymmetry": 0.03, "isotope": "17O", "quadrupole_coupling_size_MHz": 0.843, "highest_NQR_line_MHz": 0.253}, "O2": {"Vzz_1e21_V_per_m2": 0.111, "asymmetry": 0.0, "isotope": "17O", "quadrupole_coupling_size_MHz": 0.069, "highest_NQR_line_MHz": 0.021}, "S": {"Vzz_1e21_V_per_m2": -9.87, "asymmetry": 0.58, "isotope": "33S", "quadrupole_coupling_size_MHz": 16.6, "highest_NQR_line_MHz": 8.74}}}, "ground_state": {"method": "r²SCAN", "program": "dft", "energy_above_hull_meV_per_atom": 84, "magnetic_order": "none"}, "notes_on_the_results": {"notes": ["By Löwdin's projections in the DFT code, Au1's d orbitals hold 9.69 electrons, and dxy + dx²−y² − (dxz + dyz)/2 − dz² is +0.25, with z along the axis of Vzz; Au2's d orbitals hold 9.63 electrons, and dxy + dx²−y² − (dxz + dyz)/2 − dz² is +0.24, with z along the axis of Vzz. These counts move charge from anions to cations, so they compare only between sites with like neighbours, and to about 0.03 electron. A positive imbalance makes Vzz more positive, but uneven p orbitals, which aren't counted, often outweigh it.", "The gradient at Au1 and Au2 is less sure than the known error says. Those of linear gold(I) were 11 to 38% too small, and those of square-planar gold(III) up to 1.9 mm/s off, most of all where the measured one is near zero.", "The remaining notes are on the crystal's structure and ground state.", "The crystal's relaxation began in space group P2_1 with 16 atoms in the primitive cell, and ended within 0.03 Å of the higher symmetry of space group P222_1."]}, "run_times": {"this_property": ["r²SCAN single point with electric field gradients (16 atoms, 120 k-points): 69 s on 4 vCPUs (Intel Xeon).", "r²SCAN single point (16 atoms, 120 k-points): 19 s on 16 vCPUs (AMD EPYC).", "Together these used 9.7 vCPU-minutes."]}}